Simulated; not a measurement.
{"formula": "BaGeP", "space_group": "P2_1/m", "property": "electric field gradients and quadrupole couplings", "method": {"name": "r²SCAN+rVV10", "program": "dft", "known_error": "In our tests on 74 crystals, 83 quadrupole couplings of various elements lay typically 10% from the measured ones, and within 25% four times in five, though small ones can be far off."}, "notes": ["The gradients are for atoms at rest. Vzz is the tensor's principal value of largest size. A coupling is the size of eQVzz/h, for the isotope's tabulated quadrupole moment Q (Stone, IAEA, INDC(NDS)-0833, 2021)."], "caution": "Some of these results are doubtful; see the notes after them.", "values": {"sites": {"Ba": {"Vzz_1e21_V_per_m2": 7.22, "asymmetry": 0.11, "Vzz_axis": "towards a neighbouring P", "isotope": "137Ba", "quadrupole_coupling_size_MHz": 41.2, "highest_NQR_line_MHz": 20.6}, "Ge": {"Vzz_1e21_V_per_m2": -13.5, "asymmetry": 0.02, "isotope": "73Ge", "quadrupole_coupling_size_MHz": 64.2, "highest_NQR_line_MHz": 10.7}, "P": {"Vzz_1e21_V_per_m2": 5.32, "asymmetry": 0.85}}}, "structure": {"cell": {"a": 4.661, "b": 4.549, "c": 8.603, "beta": 103.2}, "sites": [["Ba", "2e", 0.1661, 0.25, 0.2888], ["Ge", "2e", 0.4035, 0.25, 0.9335], ["P", "2e", 0.3265, 0.25, 0.669]], "relaxed_in": "r²SCAN+rVV10", "starting_structure": "a calculated one from the Alexandria database"}, "ground_state": {"method": "r²SCAN+rVV10", "program": "dft", "energy_above_hull_meV_per_atom": 64, "magnetic_order": "none"}, "notes_on_the_results": {"notes": ["At Ge and P, a coarser mesh of k-points may change the gradient by up to a quarter, or by 0.04 × 10²¹ V/m² where it is small.", "Where the asymmetry is near 1, Vzz's sign and axis say little."]}, "run_times": {"this_property": ["r²SCAN+rVV10 single point with electric field gradients, 2 runs (6 atoms): 10 s (2,160 k-points) and 17 s (1,056 k-points) on 16 vCPUs."]}}